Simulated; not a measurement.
{"step": "SiH3N(CH3)2* → N(CH3)2* + SiH3*", "covered_by": "Cl*, 10 in the cell, or 8.7 a nm²", "face": "NiSi₂(111)", "about": "Part of a network of reactions for the thermal atomic layer deposition of NiSi2 on itself. The slab was cut from the crystal at rev-vdW-DF2's lattice (a = 5.437 Å), and is 10.9 Å thick, with its lowest 50% of atoms held and Si outermost. In rev-vdW-DF2 it had the lowest surface energy of 18 endings of 9 low-index faces that aren't polar, each in its smallest cell, at chemical potentials midway between those of the film's equilibria with its two neighbouring solids. In rev-vdW-DF2's tests of this slab with Cl, CO and an adatom, a finer k-mesh than the energies' moved an energy of adsorption by up to 0.02 eV (2.5%), a wider cell (where the site was the same) by 0.009 eV (1.1%), and more held layers by 0.01 eV (1.2%), where the percentages are of those energies' mean size.", "method": "Plane-wave PAW DFT in our DFT code. rev-vdW-DF2 made the structures and vibrations, from starts that learned potentials proposed, and r²SCAN+rVV10, optB88-vdW and RPBE are single points on those structures. optB88-vdW is close kin to rev-vdW-DF2, so their agreement shows little. RPBE has no dispersion, so it binds large fragments too weakly, to the slab and to each other. A star marks what is adsorbed. Energies are electronic, with no zero-point energy unless they say so. PET-MAD ran with D3 dispersion. The slab is Ni36Si72, with its lowest 54 atoms held, in a cell of 1.15 nm² by 30 Å, with a dipole correction. Its k-mesh is 2×2 shifted for structures and 3×3 shifted for energies, which are extrapolated from a Gaussian smearing of 0.2 eV. Each energy had a search for lower electronic states. rev-vdW-DF2's also tested for a magnet, and the other methods have spin only where it found one. In a bond or a structure the slab's atoms are marked (s) and the layer's (l), and z is from the slab's highest atom under the layer alone. Atoms count as bonded within 1.22 times the sum of their covalent radii plus 0.1 Å, and hollows of different stacking aren't told apart. Wavenumbers are with the slab held still, so by the reduced mass the stretch of a bond to one of its atoms is too low, by up to about half where that atom is much the lighter. The layer is held still too, so the stretch of a heavy atom's bond to one of its light atoms can be several times too low. The layer's copies are spectators, and whatever the equation names is added to them. Every structure has that same count, which stay whole on the slab but are arranged anew, and its energy is taken against the layer alone, as its own search arranged it, which needn't be the lowest way. What is added can squeeze the spectators into the rest of a small cell, which can cost more than on a wide face at this coverage. Only a metal atom that is added, bare or in a complex, may bond to spectators, and not if one of its ligands is their like. Any other bond to one counts as another species, and so as another step. Whether such a layer would form, or last at a process's temperature, isn't tested here. Each reactant and product is at its lowest found, in a cell of its own with the whole layer. But SiH3N(CH3)2* was sought by landing the free molecule, so a lower form may lie behind a barrier. A path may pass through such a form, and the values still count from the given one.", "the_layer_alone_in_rev-vdW-DF2": {"copies_by_their_bonds": {"Cl to 1 Si": 9, "Cl to 1 Ni and 1 Si": 1}, "it_rebuilds_the_face": "It moves atoms of the slab by up to about 1.0 Å."}, "search": "The learned potential PET-MAD began 18 scans and 40 guesses with the bonds half made, tried tops in 112 further arrangements of the spectators, and refined the lowest. DFT tried 3 of its lowest paths, and a lower one may exist. Moves between sites, of the spectators too, are taken to be faster than the step.", "known_errors": ["Against 15 barriers of small molecules on Ru, Rh, Ir and NiAl, derived from measurements (three are those of functionals that match molecular beams, one of them RPBE), the mean absolute error was 0.41 eV (46% of the mean size) in rev-vdW-DF2, 0.50 (55%) in r²SCAN+rVV10, 0.35 (39%) in optB88-vdW and 0.16 (18%) in RPBE. On average rev-vdW-DF2 put the 7 from the gas 0.56 eV (77%) too low, the 5 splittings on the surface 0.29 eV (31%) too low and the 3 recombinations 0.28 eV (22%) too high. In rev-vdW-DF2, 29 differences between them of over 0.2 eV (0.87 on average) were 58% off, and 86% had the right sign. So rev-vdW-DF2 missed our pass mark (0.2 eV and 25%, with differences under 50% off and 85% right in sign). RPBE met it. Trends between faces are barely tested. No measured case had a halogen, a precursor or a large ligand, or was on Mo or a silicide.", "That check is of clean faces. Among spectators only two values were checked, water's binding among O on Ru and CO's barrier to burning among O on Rh (with 0.44 of a layer, against the measured 0.5), and the mean absolute error was 0.18 eV (20% of the mean size) in rev-vdW-DF2, 0.33 (37%) in r²SCAN+rVV10, 0.18 (21%) in optB88-vdW and 0.27 (30%) in RPBE. These are too few for a pass.", "A lower arrangement may exist. A fragment that is no step's reactant has seldom had such a start.", "Of 161 random states and tops on covered faces, a search twice as long from another seed found one lower by over 0.1 eV for 29 (18%), by 1.12 eV at most, and only a higher one for 25. It found one for 1 of the 2 that had none.", "In 14 random cases with no spin in the narrower cells, VASP's r²SCAN+rVV10 gave the saddles' heights over their two ends within 0.008 eV of this program's on average (1.0% of their mean size), and 0.04 eV at worst."], "outcome": "The top is a saddle that was converged on DFT's forces, with a negative curvature along its mode. DFT relaxations from its two sides gave the structures before and after it. Those could stop at 0.05 eV/Å, so either may be a shelf and no true minimum.", "top_above_the_reactants_eV": {"covered": {"rev-vdW-DF2": 3.05, "r²SCAN+rVV10": 3.43, "optB88-vdW": 3.1, "RPBE": 4.59, "range": "1.54 eV, 43% of their mean size (0.38 eV without RPBE)"}}, "top_above_the_free_molecule_eV": {"covered": {"rev-vdW-DF2": 2.66, "r²SCAN+rVV10": 3.05, "optB88-vdW": 2.56, "RPBE": 4.77, "range": "2.21 eV, 68% of their mean size (0.49 eV without RPBE)", "signs": "agree"}}, "rates": {"about": "By transition-state theory, at kT/h over the highest in free energy of the top and the two sides, with no tunnelling, diffusion or count of equivalent paths. Where two fragments meet, a constant is per site, and is to be multiplied by both coverages. The adsorbate's atoms vibrate harmonically on a rigid slab, with imaginary modes and those under 50 cm⁻¹ raised to that, which understates the entropy of what is loosely bound. They leave out the layer's own vibrations and the entropy of its arrangements. The products apart have no energy here, so no rise to them is counted.", "°C": [200, 300, 400], "forward": {"rev-vdW-DF2_zero_point_change_to_the_top_eV": 0.06, "rev-vdW-DF2_prefactor_over_the_top_at_300_°C_per_s": "6.7e+09", "log10_rate_constant_per_s": {"rev-vdW-DF2": [-23.3, -17.5, -13.5], "r²SCAN+rVV10": [-27.2, -20.8, -16.3], "optB88-vdW": [-23.8, -18.0, -13.9], "RPBE": [-39.6, -31.0, -25.0], "range": [16.3, 13.5, 11.5], "range_without_RPBE": [3.9, 3.3, 2.8]}}, "from_the_gas": {"about": "Of an ideal gas that is trapped at every collision, and then either leaves or takes this step, on 15 sites a nm². It assumes a free way to where the path begins, which may be a ready hole in the layer, so the real chance may be orders of magnitude lower.", "collisions_per_site_and_s_at_10_Pa": [9300.0, 8500.0, 7800.0], "log10_chance_per_collision_if_the_way_in_is_free": {"rev-vdW-DF2": [-35.9, -30.7, -27.0], "r²SCAN+rVV10": [-40.0, -34.1, -29.9], "optB88-vdW": [-34.8, -29.8, -26.2], "RPBE": [-58.4, -49.2, -42.8], "range": [23.6, 19.4, 16.6], "range_without_RPBE": [5.2, 4.3, 3.7]}}}, "in_rev-vdW-DF2": {"apart": {"SiH3N(CH3)2*": "it lies clear of the slab", "SiH3*": "Si to 1 Si"}, "along_the_path": {"before": {"eV_against_the_top_on_the_structures_mesh": -3.01, "parting_N5–Si10_Å": 1.74, "bonded": "it lies clear of the slab"}, "top": {"eV_against_the_top_on_the_structures_mesh": 0.0, "parting_N5–Si10_Å": 2.14, "bonded": "N to 1 Si; Si to 1 Si"}, "after": {"eV_against_the_top_on_the_structures_mesh": -0.77, "parting_N5–Si10_Å": 3.6, "bonded": "N to 1 Si; Si to 1 Si"}}, "at_the_top": {"bonds_to_the_slab_Å": {"N5–Si(s)": [2.03], "Si10–Si(s)": [2.67]}, "own_bonds_Å": {"C1–N5": 1.5, "N5–C6": 1.5, "N5–Si10": 2.14, "Si10–H11": 1.5, "Si10–H12": 1.5, "Si10–H13": 1.49}, "bader_charge_e": -0.13, "bader_charges_e": {"C1": 0.27, "N5": -1.33, "C6": 0.27, "Si10": 2.34}, "work_function_eV": {"the_layer_alone": 5.73, "with_it": 4.91}, "wavenumbers_cm-1": "202i 113 131 135 213 230 257 278 298 324 399 455 513 576 688 849 866 923 963 1043 1074 1084 1137 1184 1386 1414 1428 1438 1453 1462 2061 2094 2145 2935 2960 2994 3015 3100 3111", "to_the_nearest_spectators_Å": ["H4–Cl(l) 2.56", "H12–Cl(l) 2.59", "H9–Cl(l) 2.70"], "structure_Å": "C1 0.00 0.00 3.01; H2 0.33 0.04 4.07; H3 -0.97 -0.53 2.96; H4 -0.13 1.02 2.64; N5 1.03 -0.75 2.23; C6 1.17 -2.04 2.97; H7 1.57 -1.82 3.97; H8 0.19 -2.51 3.10; H9 1.85 -2.73 2.47; Si10 2.80 0.39 2.65; H11 2.78 -0.37 3.95; H12 4.28 0.54 2.51; H13 2.19 1.71 2.97; Si(s) 0.45 -1.01 0.30; Si(s) 2.79 1.00 0.05; Cl(l) -2.31 1.67 1.46; Cl(l) 6.05 0.09 0.67; Cl(l) 2.52 -5.09 1.33"}}, "notes": ["SiH3N(CH3)2* is bound differently on the clean face (N to 1 Si), so the two faces' values are of unlike states.", "The clean face's top is no saddle.", "In RPBE the reactant lies above the free molecule at this structure, so barriers and rates from that state mean little there."], "doubts": ["Some of these results are doubtful; see the notes after them."], "notes_on_the_results": {"doubts": ["SiH3N(CH3)2*, with the layer, moves an atom of the slab by about 1.09 Å, so it doesn't simply lie on the face as that was cut.", "SiH3*, with the layer, moves an atom of the slab by about 1.05 Å, so it doesn't simply lie on the face as that was cut.", "In rev-vdW-DF2 1 of 3 starts of SiH3* didn't stay as they were. The lowest of those moved an atom of the surface by 2.0 Å, 0.12 eV above the given state.", "The top, with the layer, moves an atom of the slab by about 1.39 Å, so it doesn't simply lie on the face as that was cut."]}, "run_times": ["a search for a fragment's layers with the learned potential PET-MAD (126 atoms): 3,204 s on 16 vCPUs (AMD EPYC).", "anneals by molecular dynamics, and relaxations with a learned potential, and not DFT (118 atoms): 46 s on one shared H100.", "relaxations with a learned potential, and not DFT (118 atoms): 1 s on one shared H100.", "rev-vdW-DF2 relaxation of a slab in our DFT code, 3 runs (118 atoms): 81 to 354 s each on 16 vCPUs (AMD EPYC, Intel Xeon).", "rev-vdW-DF2 single point on a slab in our DFT code, with a search for lower electronic states, 4 runs (118 to 131 atoms): 28 to 485 s each on 16 vCPUs (AMD EPYC).", "a search for a fragment's poses with the learned potential PET-MAD (121 atoms): 1,033 s on 16 vCPUs (AMD EPYC).", "a search for a step's saddles with the learned potential PET-MAD, 2 runs (121 to 131 atoms): 2,678 to 3,021 s each on 16 vCPUs (AMD EPYC, Intel Xeon).", "a search for a fragment's poses among spectators with the learned potential PET-MAD (131 atoms): 936 s on 16 vCPUs (AMD EPYC).", "rev-vdW-DF2 search for a saddle and its ends in our DFT code, with the learned potential PET-MAD choosing the steps (131 atoms): 2,089 s on 16 vCPUs (Intel Xeon).", "r²SCAN+rVV10 single point on a slab in our DFT code, with a search for lower electronic states, 2 runs (118 to 131 atoms): 213 to 358 s each on 16 vCPUs (AMD EPYC, Intel Xeon).", "optB88-vdW single point on a slab in our DFT code, with a search for lower electronic states, 2 runs (118 to 131 atoms): 100 to 165 s each on 16 vCPUs (Intel Xeon).", "RPBE single point on a slab in our DFT code, with a search for lower electronic states, 2 runs (118 to 131 atoms): 67 to 144 s each on 16 vCPUs (Intel Xeon).", "rev-vdW-DF2 force constants of an adsorbate by finite differences in our DFT code, 3 runs (131 atoms): 449 to 1,407 s each on 16 vCPUs (AMD EPYC, Intel Xeon)."]}